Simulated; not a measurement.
{"material": "amorphous Ge₃₁Ga₁₁Se₄₈Te₁₀", "family": "selector and phase-change alloys", "design": {"base": "Se", "second": "Te", "second_percent": 10, "third": "Ge", "third_percent": 31, "fourth": "Ga", "fourth_percent": 11}, "nominal_atomic_percent": {"Ga": 11.0, "Ge": 31.0, "Se": 48.0, "Te": 10.0}, "method": "One cell of this glass, which learned potentials quenched from the melt and DFT then relaxed. One cell's values scatter about the glass's. The melts were cooled under a load, which was chosen to bring six trial glasses near their measured densities. So fast a quench leaves more disorder than a real glass has, and the composition may really crystallise or unmix. VASP then calculated the cells in r²SCAN+rVV10 at one k-point, without spin. A cell counts as relaxed if no force is over 0.15 eV/Å. A learned potential proposes how the ions follow a strain or a field, and directions in which it slides are pinned. That can leave one cell's modulus a fifth too high. The moduli are Voigt's averages, an upper bound. Neighbours are counted within 0.4 Å of the sum of their covalent radii but not across four-membered rings, and their means are over the atoms. The mean bond length averages each kind of bond's median. The formation energy is from the elements' crystals and molecules, whose runs had their own cutoff and k-meshes, with no correction. The electrons' responses are plain r²SCAN's. The spectrum is of independent electrons on a finer mesh, with the empty bands raised by HSE06's shift. Tauc's line is fitted where α is 100,000 to 400,000 per cm. The index is at 1550 nm, from that spectrum alone. The index leaves out the defects' absorption, below the Tauc gap or under 0.25 eV in r²SCAN. A nearly gapless cell's index can be a fifth from the others'.", "check_against_measurements": {"summary": "Against measurements on chalcogenide films and glasses, this method's mean error, and its root-mean-square error in a change, were: density 3% low and 4% (32 cases, and 1 with no value); Young's modulus 14% low and 20% (32 cases); index 7% high and 11% (18 cases); dielectric constant κ 4% high and 24% (8 cases, and 2 with no value); Tauc gap 22% low and 29% (27 cases). Over amorphous materials of all sorts, they were 1% high and 2% for 50 bond lengths, and 1% high and 13% for 53 coordination numbers. Between like materials the Tauc gap did no better than predicting no change. There were too few cases to judge dielectric constant κ. No formation energy or thermal conductivity was compared.", "properties": {"density": {"bar": "met", "least_change_taken_as_resolved": "10%"}, "Young's modulus": {"bar": "missed, with an error in a change of 20%, against a bar of 13% and 44% for predicting no change", "least_change_taken_as_resolved": "22%"}, "refractive index": {"bar": "missed, with an error in a change of 11%, against a bar of 3.5% and 22% for predicting no change", "least_change_taken_as_resolved": "13%"}, "mean bond length": {"bar": "missed, with an error in a change of 2.7% among films, against a bar of 2% and 22% for predicting no change", "least_change_taken_as_resolved": "4%"}, "mean coordination number": {"bar": "missed, with an error in a change of 13% (15% among films), against a bar of 10% and 69% for predicting no change", "least_change_taken_as_resolved": "17%"}}, "failed": {"Tauc gap, between like materials": "an error in a change of 29%, against a bar of 9% and 24% for predicting no change"}}, "atoms_in_the_cell": {"Ga": 12, "Ge": 32, "Se": 49, "Te": 10}, "density_g_per_cm3": 4.635, "youngs_modulus_gpa": 22.053, "mean_coordination": 2.951, "mean_bond_length_angstrom": 2.505, "formation_energy_ev_per_atom": -0.25, "static_dielectric_constant": 14.403, "refractive_index": 2.904, "tauc_gap_ev": 1.23, "bulk_modulus_gpa": 16.617, "shear_modulus_gpa": 8.622, "electronic_dielectric_constant": 8.082, "hse06_gap_between_levels_at_gamma_ev": 1.445, "failures": [], "structure_from_the_learned_potential": {"cubic_cell_side_angstrom": 14.316, "positions_angstrom": {"Ga": [[7.957, 4.512, 3.092], [2.261, 4.461, 1.325], [4.287, 12.83, 12.052], [0.186, 9.033, 9.445], [6.09, 12.89, 1.348], [7.281, 11.267, 11.968], [9.52, 3.717, 13.932], [3.432, 10.207, 0.623], [12.898, 7.856, 12.348], [1.056, 10.938, 12.288], [1.337, 1.434, 6.725], [13.758, 9.135, 5.814]], "Ge": [[3.784, 13.387, 4.16], [2.461, 8.052, 7.226], [11.659, 11.892, 5.727], [10.646, 14.226, 8.017], [1.634, 13.743, 9.819], [9.175, 11.041, 8.267], [1.313, 7.609, 14.096], [7.653, 7.839, 10.274], [0.151, 4.401, 4.183], [4.691, 5.103, 3.537], [2.561, 6.997, 10.79], [5.776, 5.777, 7.891], [10.027, 8.64, 5.422], [11.295, 11.088, 12.087], [9.87, 12.326, 1.748], [4.621, 14.215, 7.819], [2.976, 7.888, 3.688], [12.735, 2.532, 11.583], [6.061, 3.309, 0.775], [3.906, 10.963, 3.687], [9.85, 4.42, 9.626], [7.653, 6.089, 6.234], [2.339, 4.02, 8.347], [1.219, 1.181, 2.516], [9.725, 4.656, 6.048], [5.717, 4.443, 10.029], [10.053, 9.36, 13.52], [10.428, 0.522, 13.418], [8.592, 3.934, 11.654], [6.654, 13.819, 9.461], [11.855, 5.844, 5.352], [13.411, 2.551, 0.552]], "Se": [[13.251, 2.448, 2.922], [7.947, 8.443, 6.501], [1.034, 7.352, 5.227], [3.445, 4.226, 10.602], [6.356, 13.29, 13.255], [3.755, 5.44, 6.71], [9.846, 3.442, 3.981], [10.497, 7.125, 3.703], [11.862, 7.987, 6.882], [2.834, 12.627, 8.074], [4.314, 9.384, 5.33], [12.3, 8.951, 10.352], [0.84, 6.426, 1.758], [2.382, 3.206, 3.437], [0.918, 6.731, 8.858], [6.818, 6.493, 3.889], [14.211, 12.602, 11.031], [7.956, 13.275, 2.786], [2.616, 12.131, 13.739], [11.981, 4.041, 13.674], [1.938, 10.059, 2.574], [13.214, 10.852, 4.284], [9.651, 12.62, 13.693], [11.664, 11.676, 8.113], [5.439, 7.833, 8.986], [9.32, 11.862, 10.724], [7.984, 5.179, 0.764], [0.689, 10.252, 7.488], [4.231, 14.307, 2.015], [5.573, 13.587, 5.66], [0.232, 1.027, 8.833], [14.097, 9.536, 13.903], [0.479, 6.286, 12.303], [3.664, 2.055, 7.088], [3.557, 8.191, 13.72], [14.138, 3.232, 6.251], [6.897, 5.818, 11.659], [5.518, 10.534, 1.838], [10.944, 7.137, 13.478], [6.097, 2.96, 3.31], [9.246, 6.522, 8.77], [4.497, 5.296, 0.939], [10.52, 1.341, 11.234], [2.163, 9.656, 10.645], [9.581, 10.952, 5.049], [3.29, 0.485, 11.169], [9.145, 1.642, 0.673], [8.264, 13.307, 7.529], [11.461, 14.22, 5.577]], "Te": [[10.512, 9.85, 1.73], [1.429, 2.804, 13.818], [11.839, 13.889, 2.537], [7.436, 9.143, 13.404], [9.093, 2.778, 7.736], [6.712, 2.253, 11.022], [5.386, 11.291, 10.177], [12.912, 14.306, 14.251], [12.401, 4.486, 9.827], [1.275, 13.889, 4.822]]}}, "structure_relaxed_by_dft": {"cubic_cell_side_angstrom": 14.384, "positions_angstrom": {"Ga": [[8.017, 4.429, 3.131], [2.317, 4.53, 1.321], [4.292, 12.903, 12.087], [0.125, 9.127, 9.487], [6.09, 12.949, 1.308], [7.359, 11.423, 11.994], [9.596, 3.778, 14.033], [3.417, 10.224, 0.601], [12.929, 7.914, 12.386], [1.041, 11.005, 12.321], [1.463, 1.537, 6.756], [13.79, 9.21, 5.803]], "Ge": [[3.776, 13.508, 4.111], [2.395, 8.254, 7.311], [11.617, 11.891, 5.708], [10.489, 14.064, 8.037], [1.648, 13.775, 9.785], [9.254, 10.823, 8.514], [1.289, 7.646, 14.126], [7.833, 7.904, 10.297], [0.282, 4.49, 4.173], [4.758, 4.913, 3.645], [2.506, 7.058, 10.794], [5.833, 5.807, 8.002], [10.072, 8.588, 5.387], [11.421, 11.155, 12.145], [9.883, 12.377, 1.755], [4.654, 14.222, 7.822], [3.001, 7.955, 3.707], [12.763, 2.491, 11.701], [6.079, 3.407, 0.685], [3.867, 11.069, 3.693], [9.922, 4.387, 9.697], [7.731, 6.033, 6.338], [2.371, 4.066, 8.478], [1.144, 1.193, 2.45], [9.825, 4.633, 6.133], [5.776, 4.512, 10.167], [10.13, 9.444, 13.568], [10.484, 0.541, 13.539], [8.671, 4.016, 11.766], [6.648, 13.828, 9.457], [11.974, 5.836, 5.411], [13.468, 2.651, 0.602]], "Se": [[13.324, 2.534, 2.976], [8.003, 8.413, 6.486], [1.052, 7.462, 5.274], [3.476, 4.304, 10.73], [6.368, 13.405, 13.289], [3.76, 5.502, 6.876], [9.896, 3.389, 4.073], [10.585, 7.033, 3.708], [11.926, 8.009, 6.877], [2.841, 12.645, 8.027], [4.3, 9.521, 5.356], [12.298, 9.06, 10.413], [0.82, 6.464, 1.746], [2.41, 3.171, 3.38], [0.823, 6.836, 8.857], [6.858, 6.36, 4.013], [14.283, 12.672, 11.026], [7.954, 13.332, 2.765], [2.622, 12.168, 13.772], [12.055, 4.136, 13.764], [1.928, 10.074, 2.568], [13.265, 10.953, 4.286], [9.701, 12.701, 13.771], [11.69, 11.63, 8.092], [5.589, 7.889, 9.099], [9.48, 11.999, 10.784], [8.053, 5.219, 0.832], [0.606, 10.35, 7.515], [4.223, 14.378, 1.948], [5.567, 13.712, 5.609], [0.258, 0.999, 8.786], [14.149, 9.58, 13.943], [0.427, 6.334, 12.299], [3.794, 2.073, 7.229], [3.546, 8.225, 13.718], [0.029, 3.419, 6.322], [7.032, 5.92, 11.754], [5.481, 10.608, 1.837], [10.98, 7.19, 13.529], [6.189, 2.819, 3.182], [9.402, 6.511, 8.823], [4.553, 5.423, 1.073], [10.537, 1.37, 11.355], [2.138, 9.712, 10.673], [9.584, 10.893, 4.998], [3.31, 0.466, 11.138], [9.206, 1.699, 0.707], [8.174, 12.964, 7.587], [11.26, 14.211, 5.588]], "Te": [[10.557, 9.884, 1.719], [1.425, 2.894, 13.868], [11.806, 13.994, 2.579], [7.512, 9.308, 13.427], [9.093, 2.739, 7.817], [6.804, 2.323, 11.143], [5.421, 11.387, 10.202], [12.98, 0.046, 0.003], [12.493, 4.373, 9.857], [1.29, 14.076, 4.818]]}}, "run_times": ["melt and quench on a learned NEP in LAMMPS, and an anneal on PET-MAD-S 1.6, 6 runs (97 to 103 atoms): 1,132 to 1,265 s each on 4 vCPUs (AMD EPYC).", "r²SCAN+rVV10 relaxation in VASP, 6 runs (97 to 103 atoms): 318 to 3,402 s each on 16 vCPUs (AMD EPYC, Intel Xeon).", "r²SCAN response to a field in VASP, 4 runs (97 to 103 atoms): 1,130 to 2,226 s each on 16 vCPUs (AMD EPYC, Intel Xeon).", "r²SCAN+rVV10 force constants in VASP, 4 runs (97 to 103 atoms): 380 to 589 s each on 16 vCPUs (AMD EPYC, Intel Xeon).", "r²SCAN+rVV10 elastic constants in VASP, 6 runs (97 to 103 atoms): 612 to 1,165 s each on 16 vCPUs (AMD EPYC, Intel Xeon).", "HSE06 levels in VASP, 4 runs (97 to 103 atoms): 114 to 309 s each on 16 vCPUs (AMD EPYC, Intel Xeon).", "r²SCAN optical spectrum in VASP, 4 runs (97 to 103 atoms): 340 to 457 s each on 16 vCPUs (AMD EPYC, Intel Xeon)."]}